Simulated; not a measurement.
{"formula": "Cu4O(PO4)2", "space_group": "P-1", "property": "altermagnetism and spin splitting", "method": {"name": "r²SCAN+U (U = 3 eV on Cu)", "program": "dft", "known_error": "Its classing of a given order agreed with a second analysis for all 137 antiferromagnets in our tests, so it is as sure as the calculated order and structure."}, "notes": ["These values belong to the calculated collinear order, which may well not be the real one, and another order would have others.", "In the calculated order, spins are parallel out to 2.92 Å, and opposed in all of the Cu2–Cu4 pairs at 2.96 Å and in none of the Cu1–Cu4 pairs at 3.01 Å. An element's sites are numbered as they come in the structure. The real crystal's pattern can be another.", "The remaining notes are on the crystal's structure and ground state.", "In our tests on ten oxides and oxychlorides of divalent Cu, the gap in r²SCAN with a U missed measured ones by 0.4 eV on average, and was from 1.0 too narrow to 0.4 too wide.", "r²SCAN+U can choose the wrong magnetic order, or give one to a crystal that really has none."], "values": {"is_altermagnet": false, "largest_spin_moment_within_a_sphere_μB": 0.74}, "structure": {"cell": {"a": 6.261, "b": 7.561, "c": 8.04, "alpha": 99.51, "beta": 112.22, "gamma": 98.36}, "sites": [["Cu", "2i", 0.0862, 0.3798, 0.2387], ["Cu", "2i", 0.151, 0.882, 0.5873], ["Cu", "2i", 0.347, 0.828, 0.0646], ["Cu", "2i", 0.3936, 0.6109, 0.7625], ["P", "2i", 0.1253, 0.2395, 0.8474], ["P", "2i", 0.4983, 0.2839, 0.5779], ["O", "2i", 0.0121, 0.0855, 0.6658], ["O", "2i", 0.0227, 0.774, 0.0382], ["O", "2i", 0.1463, 0.43, 0.8046], ["O", "2i", 0.2054, 0.7772, 0.798], ["O", "2i", 0.2466, 0.2941, 0.4632], ["O", "2i", 0.3502, 0.7194, 0.5356], ["O", "2i", 0.3697, 0.2108, 0.9705], ["O", "2i", 0.3819, 0.5325, 0.2621], ["O", "2i", 0.4966, 0.8775, 0.3294]], "relaxed_in": "r²SCAN+U (U = 3 eV on Cu)", "starting_structure": "a measured one from the Crystallography Open Database"}, "ground_state": {"method": "r²SCAN+U", "program": "dft", "energy_above_hull_meV_per_atom": 6, "magnetic_order": "antiferromagnetic"}, "notes_on_the_results": {"notes": ["It isn't an altermagnet, since a translation takes one spin's atoms to the other's, which makes the two spins' bands the same at every k-point. None of the orders that were searched is one."]}}